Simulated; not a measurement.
{"formula": "La2Ni15Cu2", "space_group": "R-3m", "property": "relaxed structure and formation energy", "method": {"name": "r²SCAN", "program": "dft", "known_error": "On magnetic metals in our tests, it missed measured formation enthalpies by 0.08 eV per atom and volumes by 2% on average. Its competing phases and elements may have used any of our builds. Put on one zero, their energies agreed within 0.13 meV per atom in nine of ten, but about one magnetic run in fifty ended in another state."}, "notes": ["A learned potential took the relaxation's first steps, and DFT finished it. No distortion of lower symmetry was looked for, except any that an order of spins or orbitals brings, so the crystal may be unstable against one.", "The hull is built from a list of measured and predicted phases of these elements, in the same method. Most of those were relaxed by a learned potential and then loosely by DFT, which in a few left the potential's cell as it was.", "In our tests the cohesive energies of 22 transition metals missed by 0.4 eV per atom on average, and a compound carries its elements' errors in proportion.", "The states at the Fermi level are averaged over about 0.1 eV.", "A label such as Ni1 counts that element's sites, in the structure's order.", "The formation energy is relative to double hcp La, ferromagnetic fcc Ni and fcc Cu.", "Our list of phases has no other structure of this formula, so none was compared.", "r²SCAN can give a metal moments that are too large, or that the real one lacks, and can choose the wrong order."], "structure": {"cell": {"a": 8.367, "c": 12.068}, "sites": [["La", "6c", 0, 0, 0.3434], ["Ni", "9d", 0.5, 0, 0.5], ["Ni", "18f", 0.2884, 0, 0], ["Ni", "18h", 0.1642, 0.8358, 0.1776], ["Cu", "6c", 0, 0, 0.0973]], "relaxed_in": "r²SCAN", "before_relaxation": {"source": "a calculated one from the Alexandria database", "space_group": "R-3m", "cell": {"a": 8.427, "c": 12.212}, "sites": [["La", "6c", 0, 0, 0.3429], ["Ni", "9d", 0.5, 0, 0.5], ["Ni", "18f", 0.2908, 0, 0], ["Ni", "18h", 0.1649, 0.8351, 0.1779], ["Cu", "6c", 0, 0, 0.0975]]}}, "values": {"formation_energy_eV_per_atom": -0.124, "energy_above_hull_meV_per_atom": 25, "cohesive_energy_eV_per_atom": 4.62, "band_gap_eV": 0.0, "states_at_fermi_level_per_eV_per_atom": 1.0, "unenhanced_sommerfeld_coefficient_mJ_per_K2_per_mol_of_atoms": 2.36, "density_g_per_cm3": 8.75, "volume_Å3_per_atom": 12.84, "magnetic_order": "ferromagnetic", "kind_of_order_is_decided_in_this_method": true, "net_moment_μB_per_formula_unit": 6.83, "dimensions_of_bonding": 3, "is_polar": false, "nearest_neighbours_Å": {"Cu–Cu": 2.35, "Ni–Ni": 2.37, "La–Cu": 2.97}, "neighbours": {"La": "1 Cu at 2.97 Å, 18 Ni at 3.00 to 3.22 Å and 1 La at 3.78 Å", "Ni1": "8 Ni (4 at 2.37 and 4 at 2.40 Å), 2 Cu at 2.56 Å and 2 La at 3.22 Å [icosahedron]", "Ni2": "8 Ni at 2.37 to 2.58 Å, 2 Cu at 2.68 Å and 2 La at 3.00 Å [distorted icosahedron]", "Ni3": "8 Ni at 2.40 to 2.58 Å, 1 Cu at 2.57 Å and 3 La (1 at 3.02, 1 at 3.11 and 1 at 3.18 Å) [distorted icosahedron]", "Cu": "1 Cu at 2.35 Å, 12 Ni (3 at 2.56, 3 at 2.57 and 6 at 2.68 Å) and 1 La at 2.97 Å"}, "lowest_mixture_of_other_formulas": [{"formula": "LaNi5", "space_group": "P6/mmm", "share_of_atoms": 0.632, "formation_energy_eV_per_atom": -0.235, "structure_is_from": "the Materials Project"}, {"formula": "Ni", "share_of_atoms": 0.263}, {"formula": "Cu", "share_of_atoms": 0.105}], "energy_above_that_mixture_meV_per_atom": 25}, "notes_on_the_results": {"notes": ["The relaxed crystal is itself among the listed phases, one from Alexandria."]}, "run_times": {"relaxation_and_ground_state": ["The learned potential PET-OMat, first guess at the structure, which DFT may not use (19 atoms): 9 s on 4 vCPUs (Intel Xeon).", "r²SCAN single point, 2 runs (19 atoms): 23 s (200 k-points, light settings) and 24 s (50 k-points, spin-polarised) on 4 vCPUs (Intel Xeon).", "r²SCAN single point, 11 runs (spin-polarised): from 12 s (19 atoms, 200 k-points, light settings) to 1.8 min (38 atoms, 100 k-points, light settings) on 16 vCPUs, summing to 9.6 min.", "r²SCAN relaxation, 4 runs (spin-polarised): from 37 s (19 atoms, 175 k-points, 5 steps) to 1.8 min (38 atoms, 200 k-points, 2 steps) on 16 vCPUs (Intel Xeon), summing to 5.3 min.", "r²SCAN single point, 2 runs (38 atoms, 100 k-points, spin-polarised, light settings): 2.1 to 14 min each on 16 vCPUs (Intel Xeon).", "r²SCAN relaxation (38 atoms, 108 k-points, spin-polarised, 6 steps): 35 min on 16 vCPUs (Intel Xeon).", "r²SCAN single point with band energies (19 atoms, 400 k-points, bands at 110 k-points, spin-polarised): 1.7 min on 16 vCPUs (Intel Xeon).", "Together these used 18 vCPU-hours."]}}